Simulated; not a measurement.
{"series": "Core levels of the products of the adsorption of XeF2 on amorphous SiO₂", "what_changes": "how the surface is ended", "about": "These values are gathered from the members' own records, and the series may have further members that aren't given here. A pair of members is compared in the methods that have both. The methods disagree on it if two put it in opposite orders, each by more than any stated margin, and it's otherwise too close to tell if one is within that margin. Signs are counted likewise. A percentage is null where the mean size is within the margin. Agreement between methods doesn't show that they're right.", "quantities": [{"quantity": "F 1s binding energy from the clean face's vacuum level, in eV", "methods_and_checks": ["Plane-wave PAW DFT in VASP 6.6.1, as the difference of total energies with and without a core hole, corrected on a surface for the hole's periodic images. Each functional takes the same structure, which r²SCAN+rVV10 in our DFT code relaxed, mostly from a learned potential's proposal. Each element's binding energies are tied to one measured line, so the functionals' agreement on their size shows little, and it's their changes between members that test them. The runs have a frozen core, and on our test molecules r²SCAN's 2p shifts of Al, Si, P and S were on average 6 to 7% larger than all-electron PySCF's, by up to 0.6 eV, and some metals' were off by as large a share or more. A small shift whose initial- and final-state parts nearly cancel can be off by a larger one. A member with unlike atoms of an element gives the sort that its note names. Unless the quantity names an element, that atom can be of another element from one member to the next, as the one that binds comes first. Outside metals each face has its own zero, its vacuum level, so a change of binding energy between faces includes that of their potentials, and spectra wouldn't show it as it stands. Members can differ in their site and coverage, and their own records have the known errors."], "members": [{"member": "amorphous SiO₂ with 4.1 Si–CH₃ per nm²", "note": "1s of F, bonded to Si of the surface; its sort is unchecked against measurements", "r²SCAN": 691.61, "HSE06": 691.53, "PBEsol": 691.54}, {"member": "amorphous SiO₂ with 4.1 OH per nm²", "note": "1s of F, bonded to Si of the surface; its sort is unchecked against measurements", "r²SCAN": 693.06, "HSE06": 693.01, "PBEsol": 692.98}, {"member": "dried amorphous SiO₂, with strained, exposed Si and 1.4 free OH per nm²", "note": "1s of F, bonded to Si of the surface; its sort is unchecked against measurements", "r²SCAN": 692.79, "HSE06": 692.75, "PBEsol": 692.74}], "agreement": {"margin": 0.1, "all methods": {"on_each_member's_sign": {"agree": 3, "disagree": 0}, "on_each_pair's_order": {"agree": 3, "disagree": 0}}, "HSE06 against r²SCAN": {"on_each_member's_sign": {"agree": 3, "disagree": 0}, "on_each_pair's_order": {"agree": 3, "disagree": 0}, "mean_difference": -0.0567, "mean_absolute_difference_as_percent_of_the_mean_size": 0.0, "mean_absolute_difference_in_changes_between_members_as_percent_of_their_mean_size": 2.8}, "PBEsol against r²SCAN": {"on_each_member's_sign": {"agree": 3, "disagree": 0}, "on_each_pair's_order": {"agree": 3, "disagree": 0}, "mean_difference": -0.0667, "mean_absolute_difference_as_percent_of_the_mean_size": 0.0, "mean_absolute_difference_in_changes_between_members_as_percent_of_their_mean_size": 2.1}}}, {"quantity": "shift from free XeF2's F bonded to Xe, in eV", "methods_and_checks": ["Plane-wave PAW DFT in VASP 6.6.1, as the difference of total energies with and without a core hole, corrected on a surface for the hole's periodic images. Each functional takes the same structure, which r²SCAN+rVV10 in our DFT code relaxed, mostly from a learned potential's proposal. Each element's binding energies are tied to one measured line, so the functionals' agreement on their size shows little, and it's their changes between members that test them. The runs have a frozen core, and on our test molecules r²SCAN's 2p shifts of Al, Si, P and S were on average 6 to 7% larger than all-electron PySCF's, by up to 0.6 eV, and some metals' were off by as large a share or more. A small shift whose initial- and final-state parts nearly cancel can be off by a larger one. A member with unlike atoms of an element gives the sort that its note names. Unless the quantity names an element, that atom can be of another element from one member to the next, as the one that binds comes first. Outside metals each face has its own zero, its vacuum level, so a change of binding energy between faces includes that of their potentials, and spectra wouldn't show it as it stands. Members can differ in their site and coverage, and their own records have the known errors."], "members": [{"member": "amorphous SiO₂ with 4.1 Si–CH₃ per nm²", "note": "1s of F, bonded to Si of the surface; counted from free XeF2's F bonded to Xe; its sort is unchecked against measurements", "r²SCAN": 0.27, "HSE06": 0.31, "PBEsol": 0.08}, {"member": "amorphous SiO₂ with 4.1 OH per nm²", "note": "1s of F, bonded to Si of the surface; counted from free XeF2's F bonded to Xe; its sort is unchecked against measurements", "r²SCAN": 1.72, "HSE06": 1.79, "PBEsol": 1.52}, {"member": "dried amorphous SiO₂, with strained, exposed Si and 1.4 free OH per nm²", "note": "1s of F, bonded to Si of the surface; counted from free XeF2's F bonded to Xe; its sort is unchecked against measurements", "r²SCAN": 1.45, "HSE06": 1.53, "PBEsol": 1.27}], "agreement": {"margin": 0.1, "all methods": {"on_each_member's_sign": {"agree": 2, "disagree": 0, "too_close_to_tell": 1}, "on_each_pair's_order": {"agree": 3, "disagree": 0}}, "HSE06 against r²SCAN": {"on_each_member's_sign": {"agree": 3, "disagree": 0}, "on_each_pair's_order": {"agree": 3, "disagree": 0}, "mean_difference": 0.0633, "mean_absolute_difference_as_percent_of_the_mean_size": 5.5, "mean_absolute_difference_in_changes_between_members_as_percent_of_their_mean_size": 2.8}, "PBEsol against r²SCAN": {"on_each_member's_sign": {"agree": 2, "disagree": 0, "too_close_to_tell": 1}, "on_each_pair's_order": {"agree": 3, "disagree": 0}, "mean_difference": -0.19, "mean_absolute_difference_as_percent_of_the_mean_size": 16.6, "mean_absolute_difference_in_changes_between_members_as_percent_of_their_mean_size": 1.4}}}, {"quantity": "Xe 3d5/2 binding energy from the clean face's vacuum level, in eV", "methods_and_checks": ["Plane-wave PAW DFT in VASP 6.6.1, as the difference of total energies with and without a core hole, corrected on a surface for the hole's periodic images. Each functional takes the same structure, which r²SCAN+rVV10 in our DFT code relaxed, mostly from a learned potential's proposal. Each element's binding energies are tied to one measured line, so the functionals' agreement on their size shows little, and it's their changes between members that test them. The runs have a frozen core, and on our test molecules r²SCAN's 2p shifts of Al, Si, P and S were on average 6 to 7% larger than all-electron PySCF's, by up to 0.6 eV, and some metals' were off by as large a share or more. A small shift whose initial- and final-state parts nearly cancel can be off by a larger one. A member with unlike atoms of an element gives the sort that its note names. Unless the quantity names an element, that atom can be of another element from one member to the next, as the one that binds comes first. Outside metals each face has its own zero, its vacuum level, so a change of binding energy between faces includes that of their potentials, and spectra wouldn't show it as it stands. Members can differ in their site and coverage, and their own records have the known errors."], "members": [{"member": "amorphous SiO₂ with 4.1 Si–CH₃ per nm²", "note": "3d5/2 of Xe (which has no bond to the surface); its sort is unchecked against measurements", "r²SCAN": 675.17, "HSE06": 675.13, "PBEsol": 675.09}, {"member": "amorphous SiO₂ with 4.1 OH per nm²", "note": "3d5/2 of Xe in FXe, bonded to F, and to O of the surface; its own record has a doubt; its sort is unchecked against measurements. Its energy was slow to settle, probably as electrons drifted into a level that the hole pulls down, so every functional's value may include some or all of that transfer. Its values, but for PBEsol's, are from a second start, which stops sooner, with less transfer of electrons, and where a transfer is real the first may be the better.", "r²SCAN": 678.25, "HSE06": 678.51, "PBEsol": 678.06}, {"member": "dried amorphous SiO₂, with strained, exposed Si and 1.4 free OH per nm²", "note": "3d5/2 of Xe in FXe, bonded to F, and to O of the surface; its own record has a doubt; its sort is unchecked against measurements. Its energy was slow to settle, probably as electrons drifted into a level that the hole pulls down, so every functional's value may include some or all of that transfer.", "r²SCAN": 678.35, "HSE06": 678.61, "PBEsol": 678.18}], "agreement": {"margin": 0.1, "all methods": {"on_each_member's_sign": {"agree": 3, "disagree": 0}, "on_each_pair's_order": {"agree": 2, "disagree": 0, "too_close_to_tell": 1}}, "HSE06 against r²SCAN": {"on_each_member's_sign": {"agree": 3, "disagree": 0}, "on_each_pair's_order": {"agree": 2, "disagree": 0, "too_close_to_tell": 1}, "mean_difference": 0.16, "mean_absolute_difference_as_percent_of_the_mean_size": 0.0, "mean_absolute_difference_in_changes_between_members_as_percent_of_their_mean_size": 9.4}, "PBEsol against r²SCAN": {"on_each_member's_sign": {"agree": 3, "disagree": 0}, "on_each_pair's_order": {"agree": 2, "disagree": 0, "too_close_to_tell": 1}, "mean_difference": -0.147, "mean_absolute_difference_as_percent_of_the_mean_size": 0.0, "mean_absolute_difference_in_changes_between_members_as_percent_of_their_mean_size": 3.5}}}, {"quantity": "shift from free XeF2's Xe bonded to 2 F, in eV", "methods_and_checks": ["Plane-wave PAW DFT in VASP 6.6.1, as the difference of total energies with and without a core hole, corrected on a surface for the hole's periodic images. Each functional takes the same structure, which r²SCAN+rVV10 in our DFT code relaxed, mostly from a learned potential's proposal. Each element's binding energies are tied to one measured line, so the functionals' agreement on their size shows little, and it's their changes between members that test them. The runs have a frozen core, and on our test molecules r²SCAN's 2p shifts of Al, Si, P and S were on average 6 to 7% larger than all-electron PySCF's, by up to 0.6 eV, and some metals' were off by as large a share or more. A small shift whose initial- and final-state parts nearly cancel can be off by a larger one. A member with unlike atoms of an element gives the sort that its note names. Unless the quantity names an element, that atom can be of another element from one member to the next, as the one that binds comes first. Outside metals each face has its own zero, its vacuum level, so a change of binding energy between faces includes that of their potentials, and spectra wouldn't show it as it stands. Members can differ in their site and coverage, and their own records have the known errors."], "members": [{"member": "amorphous SiO₂ with 4.1 Si–CH₃ per nm²", "note": "3d5/2 of Xe (which has no bond to the surface); counted from free XeF2's Xe bonded to 2 F; its sort is unchecked against measurements", "r²SCAN": -4.45, "HSE06": -4.7, "PBEsol": -4.39}, {"member": "amorphous SiO₂ with 4.1 OH per nm²", "note": "3d5/2 of Xe in FXe, bonded to F, and to O of the surface; counted from free XeF2's Xe bonded to 2 F; its own record has a doubt; its sort is unchecked against measurements. Its energy was slow to settle, probably as electrons drifted into a level that the hole pulls down, so every functional's value may include some or all of that transfer. Its values, but for PBEsol's, are from a second start, which stops sooner, with less transfer of electrons, and where a transfer is real the first may be the better.", "r²SCAN": -1.36, "HSE06": -1.32, "PBEsol": -1.42}, {"member": "dried amorphous SiO₂, with strained, exposed Si and 1.4 free OH per nm²", "note": "3d5/2 of Xe in FXe, bonded to F, and to O of the surface; counted from free XeF2's Xe bonded to 2 F; its own record has a doubt; its sort is unchecked against measurements. Its energy was slow to settle, probably as electrons drifted into a level that the hole pulls down, so every functional's value may include some or all of that transfer.", "r²SCAN": -1.27, "HSE06": -1.22, "PBEsol": -1.3}], "agreement": {"margin": 0.1, "all methods": {"on_each_member's_sign": {"agree": 3, "disagree": 0}, "on_each_pair's_order": {"agree": 2, "disagree": 0, "too_close_to_tell": 1}}, "HSE06 against r²SCAN": {"on_each_member's_sign": {"agree": 3, "disagree": 0}, "on_each_pair's_order": {"agree": 2, "disagree": 0, "too_close_to_tell": 1}, "mean_difference": -0.0533, "mean_absolute_difference_as_percent_of_the_mean_size": 4.8, "mean_absolute_difference_in_changes_between_members_as_percent_of_their_mean_size": 9.4}, "PBEsol against r²SCAN": {"on_each_member's_sign": {"agree": 3, "disagree": 0}, "on_each_pair's_order": {"agree": 2, "disagree": 0, "too_close_to_tell": 1}, "mean_difference": -0.01, "mean_absolute_difference_as_percent_of_the_mean_size": 2.1, "mean_absolute_difference_in_changes_between_members_as_percent_of_their_mean_size": 3.8}}}, {"quantity": "shift from the substrate's own line, of a surface atom that the species has changed, in eV", "methods_and_checks": ["Plane-wave PAW DFT in VASP 6.6.1, as the difference of total energies with and without a core hole, corrected on a surface for the hole's periodic images. Each functional takes the same structure, which r²SCAN+rVV10 in our DFT code relaxed, mostly from a learned potential's proposal. Each element's binding energies are tied to one measured line, so the functionals' agreement on their size shows little, and it's their changes between members that test them. The runs have a frozen core, and on our test molecules r²SCAN's 2p shifts of Al, Si, P and S were on average 6 to 7% larger than all-electron PySCF's, by up to 0.6 eV, and some metals' were off by as large a share or more. A small shift whose initial- and final-state parts nearly cancel can be off by a larger one. A member with unlike atoms of an element gives the sort that its note names. Unless the quantity names an element, that atom can be of another element from one member to the next, as the one that binds comes first. Outside metals each face has its own zero, its vacuum level, so a change of binding energy between faces includes that of their potentials, and spectra wouldn't show it as it stands. Members can differ in their site and coverage, and their own records have the known errors."], "members": [{"member": "amorphous SiO₂ with 4.1 Si–CH₃ per nm²", "note": "2p3/2 of surface Si bonded to 2 O and C, and to F of the species; its sort is unchecked against measurements", "r²SCAN": -0.27, "HSE06": -0.25, "PBEsol": -0.21}, {"member": "amorphous SiO₂ with 4.1 OH per nm²", "note": "2p3/2 of surface Si bonded to 3 O, and to F of the species; its sort is unchecked against measurements", "r²SCAN": 0.61, "HSE06": 0.63, "PBEsol": 0.61}, {"member": "dried amorphous SiO₂, with strained, exposed Si and 1.4 free OH per nm²", "note": "2p3/2 of surface Si bonded to 3 O, and to F of the species; its sort is unchecked against measurements", "r²SCAN": 0.56, "HSE06": 0.58, "PBEsol": 0.54}], "agreement": {"margin": 0.1, "all methods": {"on_each_member's_sign": {"agree": 3, "disagree": 0}, "on_each_pair's_order": {"agree": 2, "disagree": 0, "too_close_to_tell": 1}}, "HSE06 against r²SCAN": {"on_each_member's_sign": {"agree": 3, "disagree": 0}, "on_each_pair's_order": {"agree": 2, "disagree": 0, "too_close_to_tell": 1}, "mean_difference": 0.02, "mean_absolute_difference_as_percent_of_the_mean_size": 4.2, "mean_absolute_difference_in_changes_between_members_as_percent_of_their_mean_size": 0.0}, "PBEsol against r²SCAN": {"on_each_member's_sign": {"agree": 3, "disagree": 0}, "on_each_pair's_order": {"agree": 2, "disagree": 0, "too_close_to_tell": 1}, "mean_difference": 0.0133, "mean_absolute_difference_as_percent_of_the_mean_size": 5.6, "mean_absolute_difference_in_changes_between_members_as_percent_of_their_mean_size": 9.1}}}]}